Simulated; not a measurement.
{"material": "amorphous In₂₀Se₄₆S₂₀Te₁₄", "family": "infrared chalcogenide glasses", "design": {"base": "Se", "second": "Te", "second_percent": 14, "third": "In", "third_percent": 20, "fourth": "S", "fourth_percent": 20}, "nominal_atomic_percent": {"In": 20.0, "S": 20.0, "Se": 46.0, "Te": 14.0}, "method": "One cell of this glass, which learned potentials quenched from the melt and DFT then relaxed. One cell's values scatter about the glass's. The melts were cooled under a load, which was chosen to bring six trial glasses near their measured densities. So fast a quench leaves more disorder than a real glass has, and the composition may really crystallise or unmix. VASP then calculated the cells in r²SCAN+rVV10 at one k-point, without spin. A cell counts as relaxed if no force is over 0.15 eV/Å. A learned potential proposes how the ions follow a strain or a field, and directions in which it slides are pinned. That can leave one cell's modulus a fifth too high. The moduli are Voigt's averages, an upper bound. Neighbours are counted within 0.4 Å of the sum of their covalent radii but not across four-membered rings, and their means are over the atoms. The mean bond length averages each kind of bond's median. The formation energy is from the elements' crystals and molecules, whose runs had their own cutoff and k-meshes, with no correction. The electrons' responses are plain r²SCAN's. The spectrum is of independent electrons on a finer mesh, with the empty bands raised by HSE06's shift. Tauc's line is fitted where α is 100,000 to 400,000 per cm. The index is at 1550 nm, from that spectrum alone. The index leaves out the defects' absorption, below the Tauc gap or under 0.25 eV in r²SCAN. A nearly gapless cell's index can be a fifth from the others'.", "check_against_measurements": {"summary": "Against measurements on chalcogenide films and glasses, this method's mean error, and its root-mean-square error in a change, were: density 3% low and 4% (32 cases, and 1 with no value); Young's modulus 14% low and 20% (32 cases); index 7% high and 11% (18 cases); dielectric constant κ 4% high and 24% (8 cases, and 2 with no value); Tauc gap 22% low and 29% (27 cases). Over amorphous materials of all sorts, they were 1% high and 2% for 50 bond lengths, and 1% high and 13% for 53 coordination numbers. Between like materials the Tauc gap did no better than predicting no change. There were too few cases to judge dielectric constant κ. No formation energy or thermal conductivity was compared.", "properties": {"density": {"bar": "met", "least_change_taken_as_resolved": "10%"}, "Young's modulus": {"bar": "missed, with an error in a change of 20%, against a bar of 13% and 44% for predicting no change", "least_change_taken_as_resolved": "22%"}, "refractive index": {"bar": "missed, with an error in a change of 11%, against a bar of 3.5% and 22% for predicting no change", "least_change_taken_as_resolved": "13%"}, "mean bond length": {"bar": "missed, with an error in a change of 2.7% among films, against a bar of 2% and 22% for predicting no change", "least_change_taken_as_resolved": "4%"}, "mean coordination number": {"bar": "missed, with an error in a change of 13% (15% among films), against a bar of 10% and 69% for predicting no change", "least_change_taken_as_resolved": "17%"}}, "failed": {"Tauc gap, between like materials": "an error in a change of 29%, against a bar of 9% and 24% for predicting no change"}}, "atoms_in_the_cell": {"In": 20, "S": 20, "Se": 46, "Te": 14}, "density_g_per_cm3": 4.919, "youngs_modulus_gpa": 27.227, "mean_coordination": 2.94, "mean_bond_length_angstrom": 2.606, "formation_energy_ev_per_atom": -0.226, "bulk_modulus_gpa": 20.817, "shear_modulus_gpa": 10.619, "failures": [], "structure_from_the_learned_potential": {"cubic_cell_side_angstrom": 14.136, "positions_angstrom": {"In": [[13.999, 6.76, 7.708], [6.233, 10.563, 3.714], [2.617, 8.696, 5.015], [2.109, 13.926, 10.051], [12.572, 13.845, 9.618], [2.247, 4.434, 10.678], [6.969, 13.79, 6.206], [5.434, 3.067, 4.056], [5.334, 6.551, 2.794], [2.473, 2.357, 7.324], [10.694, 10.028, 9.258], [7.301, 9.3, 7.016], [4.768, 5.613, 6.871], [9.095, 1.961, 4.437], [7.855, 13.673, 2.232], [11.029, 4.011, 9.469], [13.42, 10.818, 11.471], [3.056, 8.717, 9.078], [13.167, 6.706, 11.537], [9.94, 0.851, 7.82]], "S": [[8.094, 2.099, 6.726], [0.442, 8.105, 3.735], [5.378, 13.106, 2.904], [7.182, 13.554, 9.586], [3.037, 2.25, 9.753], [10.567, 1.636, 10.111], [4.407, 8.878, 3.062], [11.194, 12.064, 10.789], [5.731, 0.256, 8.411], [2.865, 5.952, 4.993], [13.897, 12.526, 13.347], [2.502, 0.574, 14.064], [6.717, 9.871, 13.605], [4.332, 3.497, 0.521], [4.678, 3.057, 6.513], [8.631, 12.842, 8.278], [0.013, 0.675, 11.331], [6.975, 13.356, 13.841], [6.141, 11.353, 6.059], [8.947, 13.604, 4.584]], "Se": [[10.597, 13.962, 1.56], [13.117, 4.957, 1.523], [9.633, 5.662, 2.472], [5.464, 7.684, 10.766], [4.752, 8.315, 6.866], [1.908, 9.303, 11.471], [6.743, 5.699, 8.617], [3.939, 12.317, 11.014], [4.456, 5.618, 11.951], [2.485, 11.412, 4.506], [1.72, 9.984, 0.921], [6.583, 5.483, 4.778], [8.81, 9.211, 10.936], [12.311, 9.268, 13.39], [0.405, 11.977, 9.375], [1.071, 9.049, 7.194], [9.839, 5.681, 11.015], [1.112, 3.989, 12.998], [0.923, 13.329, 2.451], [9.843, 10.0, 3.853], [7.455, 2.368, 2.462], [11.285, 11.413, 7.15], [9.435, 7.869, 8.097], [4.86, 0.306, 4.586], [2.558, 6.021, 8.633], [4.91, 9.335, 12.483], [0.246, 3.046, 6.342], [11.766, 6.442, 2.83], [13.564, 4.866, 9.558], [4.257, 1.347, 0.982], [12.868, 8.608, 9.792], [12.423, 0.563, 7.158], [8.05, 11.006, 1.952], [6.574, 6.251, 0.538], [6.385, 4.243, 11.939], [3.613, 4.395, 2.471], [6.779, 1.086, 12.739], [4.259, 11.142, 8.992], [1.509, 7.146, 12.317], [0.762, 1.206, 1.151], [11.453, 2.941, 4.271], [8.159, 8.476, 4.581], [10.366, 4.374, 6.994], [2.732, 13.851, 7.312], [13.716, 13.849, 4.318], [6.745, 9.933, 9.662]], "Te": [[0.875, 12.414, 6.113], [11.101, 6.786, 6.451], [8.885, 2.472, 13.317], [13.415, 10.903, 0.86], [1.164, 7.603, 1.48], [6.722, 3.374, 9.56], [0.52, 5.331, 5.138], [11.333, 5.357, 13.118], [10.522, 0.283, 13.197], [13.089, 2.805, 12.383], [11.998, 9.752, 5.417], [8.326, 11.412, 12.493], [8.666, 7.547, 0.951], [11.843, 2.555, 1.785]]}}, "structure_relaxed_by_dft": {"cubic_cell_side_angstrom": 14.13, "positions_angstrom": {"In": [[13.992, 6.772, 7.705], [6.326, 10.578, 3.76], [2.782, 8.676, 5.127], [2.155, 13.936, 9.95], [12.537, 13.714, 9.506], [2.159, 4.612, 10.756], [6.98, 13.86, 6.116], [5.449, 3.064, 3.981], [5.37, 6.553, 2.727], [2.388, 2.52, 7.367], [10.528, 9.908, 9.47], [7.703, 9.607, 7.081], [4.85, 5.631, 6.773], [9.14, 2.018, 4.39], [7.889, 13.682, 2.234], [10.944, 4.085, 9.384], [13.432, 10.744, 11.461], [3.092, 8.618, 9.063], [13.008, 6.674, 11.569], [9.908, 0.96, 7.824]], "S": [[8.018, 2.138, 6.664], [0.491, 8.265, 3.877], [5.394, 13.128, 2.883], [6.716, 13.485, 9.544], [2.874, 2.352, 9.807], [10.589, 1.692, 10.106], [4.489, 8.902, 3.068], [11.192, 12.013, 10.803], [5.586, 0.612, 8.526], [2.856, 5.961, 4.949], [13.855, 12.498, 13.36], [2.705, 0.557, 14.009], [6.584, 9.967, 13.674], [4.304, 3.599, 0.477], [4.633, 3.083, 6.469], [8.395, 13.04, 8.382], [14.124, 0.536, 11.293], [6.932, 13.517, 13.782], [6.127, 11.441, 6.115], [9.03, 13.636, 4.584]], "Se": [[10.794, 13.846, 1.773], [13.04, 5.061, 1.393], [9.624, 5.877, 2.643], [5.467, 7.725, 10.827], [4.936, 8.317, 6.884], [1.83, 9.195, 11.458], [6.76, 5.508, 8.694], [3.913, 12.307, 11.025], [4.493, 5.584, 11.916], [2.635, 11.393, 4.554], [1.788, 9.942, 0.933], [6.65, 5.443, 4.712], [8.697, 9.17, 11.153], [12.311, 9.229, 13.447], [0.436, 11.932, 9.359], [1.101, 9.08, 7.234], [9.655, 5.664, 10.984], [1.081, 3.774, 13.067], [1.137, 13.215, 2.443], [9.944, 10.045, 3.793], [7.511, 2.351, 2.375], [10.107, 11.159, 7.181], [9.35, 7.593, 8.167], [4.848, 0.377, 4.52], [2.58, 5.963, 8.54], [4.834, 9.335, 12.508], [0.291, 3.038, 6.041], [11.811, 6.558, 2.818], [13.505, 4.856, 9.559], [4.536, 1.447, 0.775], [12.764, 8.581, 9.776], [12.263, 0.285, 7.032], [8.098, 11.031, 1.897], [6.651, 6.243, 0.47], [6.016, 3.788, 11.986], [3.592, 4.416, 2.482], [7.468, 0.93, 12.304], [4.231, 11.087, 9.017], [1.399, 7.042, 12.318], [1.017, 1.112, 1.144], [11.432, 3.161, 4.205], [8.236, 8.611, 4.612], [10.333, 4.338, 6.881], [2.707, 13.955, 7.258], [13.815, 13.732, 4.203], [6.729, 9.982, 9.694]], "Te": [[0.951, 12.359, 6.074], [11.086, 6.826, 6.45], [9.286, 2.348, 13.482], [13.481, 10.861, 0.887], [1.169, 7.62, 1.657], [6.737, 3.195, 9.568], [0.492, 5.439, 5.085], [11.118, 5.275, 13.082], [10.834, 0.052, 13.436], [13.146, 2.646, 12.211], [11.8, 9.885, 5.721], [8.165, 11.493, 12.487], [8.661, 7.641, 0.977], [11.926, 2.676, 1.734]]}}, "run_times": ["melt and quench on a learned NEP in LAMMPS, and an anneal on PET-MAD-S 1.6, 6 runs (100 atoms): 1,247 to 2,038 s each on 4 vCPUs (AMD EPYC).", "r²SCAN+rVV10 relaxation in VASP, 6 runs (100 atoms): 673 to 2,345 s each on 16 vCPUs (AMD EPYC, Intel Xeon).", "r²SCAN response to a field in VASP, with no result, 2 runs: 84 to 105 s each on 16 vCPUs (AMD EPYC, Intel Xeon).", "r²SCAN+rVV10 elastic constants in VASP, 6 runs (100 atoms): 930 to 1,935 s each on 16 vCPUs (AMD EPYC).", "HSE06 levels in VASP, 4 runs (100 atoms): 200 to 1,627 s each on 16 vCPUs (AMD EPYC).", "r²SCAN optical spectrum in VASP, 4 runs (100 atoms): 549 to 926 s each on 16 vCPUs (AMD EPYC).", "r²SCAN response to a field in VASP, 2 runs (100 atoms): 3,056 to 3,210 s each on 16 vCPUs (AMD EPYC).", "r²SCAN+rVV10 force constants in VASP, 2 runs (100 atoms): 490 to 653 s each on 16 vCPUs (AMD EPYC, Intel Xeon)."]}